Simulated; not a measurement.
{"formula": "AgNb2O6", "space_group": "P2_1/c", "property": "infrared spectrum", "method": {"name": "r²SCAN, from the harmonic vibrations at Γ and the Born charges, with those charges from Berry phases, and with the electronic permittivity in HSE06", "program": "dft", "known_error": "In our tests of r²SCAN on 200 measured infrared and Raman lines of 41 crystals, half of the frequencies were within 1.6% and nine in ten within 7%, soft ones worst, but no intensity was compared with a measurement; none of those tests was on a magnet."}, "notes": ["In our tests HSE06's electronic permittivity was 5% below the measured one in MnO, and 7 to 25% below PBEsol+U's in four oxides.", "By symmetry, the optical modes are 12Ag + 12Bg, seen in Raman spectra alone; and 14Au + 13Bu, seen in infrared spectra alone.", "Only a few kinds of bond are examined in naming a mode's motion, so it may also stretch others.", "The lines are at their harmonic, transverse frequencies. Stability away from Γ wasn't calculated. Intensities are areas, averaged over directions and for a mole of the formula as it's written. A relative one has the largest as 100, and is null where symmetry forbids the line. Brackets give the direction of the field that is absorbed. Only the main shares of the kinetic energy are given.", "The remaining notes are on the crystal's structure and ground state.", "r²SCAN can choose the wrong magnetic order, or give one to a crystal that really has none."], "caution": "Some of these results are doubtful; see the notes after them.", "values": {"infrared_active_lines": 27, "strongest_line_cm-1": 520, "its_intensity_km_per_mol": 2274, "total_intensity_km_per_mol": 17813, "highest_polar_longitudinal_frequency_cm-1": 903, "lines": [{"frequency_cm-1": 46, "symmetry": "Bg", "relative_intensity": null, "raman_active": true, "kinetic_energy": "Nb 97%"}, {"frequency_cm-1": 71, "symmetry": "Ag", "relative_intensity": null, "raman_active": true, "kinetic_energy": "Nb 81%, O 19%"}, {"frequency_cm-1": 98, "symmetry": "Bu (⊥ b)", "relative_intensity": 3, "raman_active": false, "kinetic_energy": "Ag 84%"}, {"frequency_cm-1": 101, "symmetry": "Ag", "relative_intensity": null, "raman_active": true, "kinetic_energy": "O 89%"}, {"frequency_cm-1": 101, "symmetry": "Au (∥ b)", "relative_intensity": 0, "raman_active": false, "kinetic_energy": "Ag 90%"}, {"frequency_cm-1": 116, "symmetry": "Au (∥ b)", "relative_intensity": 1, "raman_active": false, "kinetic_energy": "Ag 59%, Nb 29%"}, {"frequency_cm-1": 139, "symmetry": "Au (∥ b)", "relative_intensity": 0, "raman_active": false, "kinetic_energy": "O 72%, Ag 20%"}, {"frequency_cm-1": 145, "symmetry": "Bu (⊥ b)", "relative_intensity": 14, "raman_active": false, "kinetic_energy": "Ag 64%, O 18%, Nb 18%"}, {"frequency_cm-1": 163, "symmetry": "Au (∥ b)", "relative_intensity": 1, "raman_active": false, "kinetic_energy": "Ag 52%, O 30%, Nb 19%"}, {"frequency_cm-1": 172, "symmetry": "Bg", "relative_intensity": null, "raman_active": true, "kinetic_energy": "O 82%, Nb 18%"}, {"frequency_cm-1": 182, "symmetry": "Bu (⊥ b)", "relative_intensity": 25, "raman_active": false, "kinetic_energy": "Ag 52%, Nb 36%"}, {"frequency_cm-1": 193, "symmetry": "Ag", "relative_intensity": null, "raman_active": true, "kinetic_energy": "O 73%, Nb 27%"}, {"frequency_cm-1": 204, "symmetry": "Au (∥ b)", "relative_intensity": 29, "raman_active": false, "kinetic_energy": "Nb 63%, Ag 19%, O 18%"}, {"frequency_cm-1": 208, "symmetry": "Bg", "relative_intensity": null, "raman_active": true, "kinetic_energy": "O 95%"}, {"frequency_cm-1": 224, "symmetry": "Bu (⊥ b)", "relative_intensity": 65, "raman_active": false, "kinetic_energy": "O 80%"}, {"frequency_cm-1": 224, "symmetry": "Bg", "relative_intensity": null, "raman_active": true, "kinetic_energy": "Nb 68%, O 32%"}, {"frequency_cm-1": 233, "symmetry": "Au (∥ b)", "relative_intensity": 40, "raman_active": false, "kinetic_energy": "O 73%, Nb 17%"}, {"frequency_cm-1": 243, "symmetry": "Ag", "relative_intensity": null, "raman_active": true, "kinetic_energy": "Nb 65%, O 35%"}, {"frequency_cm-1": 243, "symmetry": "Au (∥ b)", "relative_intensity": 17, "raman_active": false, "kinetic_energy": "O 79%, Nb 16%"}, {"frequency_cm-1": 249, "symmetry": "Bu (⊥ b)", "relative_intensity": 45, "raman_active": false, "kinetic_energy": "O 53%, Nb 34%"}, {"frequency_cm-1": 252, "symmetry": "Ag", "relative_intensity": null, "raman_active": true, "kinetic_energy": "O 67%, Nb 33%"}, {"frequency_cm-1": 267, "symmetry": "Au (∥ b)", "relative_intensity": 5, "raman_active": false, "kinetic_energy": "Nb 46%, O 45%"}, {"frequency_cm-1": 272, "symmetry": "Bu (⊥ b)", "relative_intensity": 42, "raman_active": false, "kinetic_energy": "O 69%, Nb 27%"}, {"frequency_cm-1": 274, "symmetry": "Bg", "relative_intensity": null, "raman_active": true, "kinetic_energy": "Nb 58%, O 42%"}, {"frequency_cm-1": 277, "symmetry": "Ag", "relative_intensity": null, "raman_active": true, "kinetic_energy": "O 53%, Nb 47%"}, {"frequency_cm-1": 300, "symmetry": "Bu (⊥ b)", "relative_intensity": 81, "raman_active": false, "kinetic_energy": "O 56%, Nb 34%"}, {"frequency_cm-1": 346, "symmetry": "Ag", "relative_intensity": null, "raman_active": true, "kinetic_energy": "O 84%, Nb 16%"}, {"frequency_cm-1": 367, "symmetry": "Bg", "relative_intensity": null, "raman_active": true, "kinetic_energy": "O 74%, Nb 26%"}, {"frequency_cm-1": 370, "symmetry": "Au (∥ b)", "relative_intensity": 0, "raman_active": false, "kinetic_energy": "O 86%"}, {"frequency_cm-1": 390, "symmetry": "Bg", "relative_intensity": null, "raman_active": true, "kinetic_energy": "O 99%"}, {"frequency_cm-1": 395, "symmetry": "Bu (⊥ b)", "relative_intensity": 16, "raman_active": false, "kinetic_energy": "O 99%"}, {"frequency_cm-1": 396, "symmetry": "Au (∥ b)", "relative_intensity": 13, "raman_active": false, "kinetic_energy": "O 88%", "motion": "stretches Nb–O"}, {"frequency_cm-1": 402, "symmetry": "Ag", "relative_intensity": null, "raman_active": true, "kinetic_energy": "O 98%"}, {"frequency_cm-1": 408, "symmetry": "Bu (⊥ b)", "relative_intensity": 22, "raman_active": false, "kinetic_energy": "O 81%, Nb 17%"}, {"frequency_cm-1": 431, "symmetry": "Bg", "relative_intensity": null, "raman_active": true, "kinetic_energy": "O 96%", "motion": "stretches Nb–O"}, {"frequency_cm-1": 438, "symmetry": "Bg", "relative_intensity": null, "raman_active": true, "kinetic_energy": "O 97%"}, {"frequency_cm-1": 441, "symmetry": "Ag", "relative_intensity": null, "raman_active": true, "kinetic_energy": "O 99%", "motion": "stretches Nb–O"}, {"frequency_cm-1": 441, "symmetry": "Bu (⊥ b)", "relative_intensity": 41, "raman_active": false, "kinetic_energy": "O 88%"}, {"frequency_cm-1": 442, "symmetry": "Au (∥ b)", "relative_intensity": 50, "raman_active": false, "kinetic_energy": "O 91%"}, {"frequency_cm-1": 520, "symmetry": "Bu (⊥ b)", "relative_intensity": 100, "raman_active": false, "kinetic_energy": "O 96%", "motion": "stretches Nb–O"}, {"frequency_cm-1": 529, "symmetry": "Au (∥ b)", "relative_intensity": 23, "raman_active": false, "kinetic_energy": "O 96%", "motion": "stretches Nb–O"}, {"frequency_cm-1": 536, "symmetry": "Ag", "relative_intensity": null, "raman_active": true, "kinetic_energy": "O 95%", "motion": "stretches Nb–O"}, {"frequency_cm-1": 539, "symmetry": "Bu (⊥ b)", "relative_intensity": 55, "raman_active": false, "kinetic_energy": "O 95%", "motion": "stretches Nb–O"}, {"frequency_cm-1": 541, "symmetry": "Bg", "relative_intensity": null, "raman_active": true, "kinetic_energy": "O 97%", "motion": "stretches Nb–O"}, {"frequency_cm-1": 595, "symmetry": "Au (∥ b)", "relative_intensity": 64, "raman_active": false, "kinetic_energy": "O 92%", "motion": "stretches Nb–O"}, {"frequency_cm-1": 609, "symmetry": "Ag", "relative_intensity": null, "raman_active": true, "kinetic_energy": "O 90%", "motion": "stretches Nb–O"}, {"frequency_cm-1": 634, "symmetry": "Ag", "relative_intensity": null, "raman_active": true, "kinetic_energy": "O 98%", "motion": "stretches Nb–O"}, {"frequency_cm-1": 642, "symmetry": "Bg", "relative_intensity": null, "raman_active": true, "kinetic_energy": "O 86%", "motion": "stretches Nb–O"}, {"frequency_cm-1": 680, "symmetry": "Au (∥ b)", "relative_intensity": 10, "raman_active": false, "kinetic_energy": "O 90%", "motion": "stretches Nb–O"}, {"frequency_cm-1": 862, "symmetry": "Bu (⊥ b)", "relative_intensity": 19, "raman_active": false, "kinetic_energy": "O 99%", "motion": "stretches Nb–O"}, {"frequency_cm-1": 875, "symmetry": "Bg", "relative_intensity": null, "raman_active": true, "kinetic_energy": "O 97%", "motion": "stretches Nb–O"}]}, "structure": {"cell": {"a": 4.846, "b": 4.868, "c": 10.472, "beta": 115.19}, "sites": [["Ag", "2a", 0, 0, 0], ["Nb", "4e", 0.3241, -0.0115, 0.33], ["O", "4e", 0.0284, 0.1838, 0.8182], ["O", "4e", 0.3168, 0.679, 0.9968], ["O", "4e", 0.4128, 0.2548, 0.7004]], "relaxed_in": "r²SCAN", "starting_structure": "a calculated one from the Open Quantum Materials Database"}, "ground_state": {"method": "r²SCAN", "program": "dft", "energy_above_hull_meV_per_atom": 53, "magnetic_order": "antiferromagnetic"}, "notes_on_the_results": {"notes": ["The second strongest line, at 300 cm⁻¹, is 81% as strong as the strongest, so a small error could make them change places.", "The Born charges, as means over directions and each element's atoms, are 2.41 for Ag, 7.82 for Nb and −3.01 for O. A line's dipole needn't follow from the mean Born charges, since their principal values run from 1.50 to 3.15 for Ag and from −6.58 to −1.04 for O.", "The remaining notes are on the crystal's structure and ground state.", "Without a U, the gap in r²SCAN of a compound with moments on an open d shell can be several times too narrow."]}, "run_times": {"this_property": ["r²SCAN finite-difference Γ-point phonons with their ground state (36 atoms, 96 k-points, spin-polarised): 35 min on 16 vCPUs (Intel Xeon).", "r²SCAN single point with Berry-phase polarisation, 28 runs (36 atoms, 128 k-points, spin-polarised): 19 s to 3.8 min each on 16 vCPUs, summing to 54 min.", "HSE06 single point (36 atoms, 24 k-points, spin-polarised): 1.9 min on 16 vCPUs (Intel Xeon).", "HSE06 DFPT permittivity and Born charges with their ground state (36 atoms, 24 k-points, further k-points of its own for the field's response, spin-polarised): 7.7 min on 32 vCPUs (AMD EPYC).", "Together these used 28 vCPU-hours."]}}